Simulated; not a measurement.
{"reaction": "PCl2(OtBu) → PCl2 + OtBu", "what": "Loss of OtBu from (tert-butoxy)dichlorophosphine as a radical, in the gas", "ligands": {"OtBu": "tert-butoxo"}, "about": "Each species is calculated as one uncharged molecule in vacuum, in its lowest form found, whatever its form in a real solid, liquid or vapour. Molecules are chosen to fill series, and some have never been made.", "series": ["Loss of OtBu from MCl2(OtBu) as a radical, in the gas", "Loss of X from PCl2X as a radical, in the gas", "Loss of OtBu from P(OtBu)Z2 as a radical, in the gas"], "method": {"program": "The DFT code, in Gaussian basis sets, with all electrons and scalar relativity (X2C).", "structures": "Shapes, conformers and spins were searched with the learned potential OrbMol-v2. The lowest few of each spin were then relaxed in PBE0-D3(BJ), which also gave the harmonic vibrations. That used x2c-TZVPPall on C and H, and the energies' basis on other atoms.", "energies": "Single points on those structures, each with a search for lower electronic states, in x2c-TZVPPall (quadruple zeta from K on) with added diffuse functions, and with no counterpoise correction. Open shells are unrestricted, and so is a singlet where that lowers it. Each species has the spin that is lowest in ωB97M-V, which is the main method. ωB97M(2) is a double hybrid.", "CCSD(T)": "On restricted Hartree–Fock orbitals, in x2c-TZVPPall, plus MP2's change on going to x2c-QZVPPall with added diffuse functions. Hf to Hg instead have cc-pwCVTZ-PP and cc-pwCVQZ-PP, with core potentials. The valence is correlated, with any shells just under it, and the rest is frozen. It isn't extrapolated to a complete basis.", "thermal_terms": "An ideal gas at 1 bar, of rigid rotors with PBE0-D3(BJ)'s unscaled harmonic vibrations. The entropy of modes under about 100 cm⁻¹ is damped by Grimme's formula. Only one conformer counts, so entropies and free energies of floppy molecules are rough. All the methods share these terms, and the spin–orbit shift.", "charges_and_bond_orders": "Intrinsic charges and spin populations come from the DFT code's own form of intrinsic atomic orbitals, and bond orders are Wiberg–Mayer indices in similar orbitals.", "spin_orbit_coupling": "Only degenerate radicals' first-order lowering is counted, from their PBE0 orbitals, or for a free atom from the DFT code's built-in PBE atom."}, "check_against_measurements": "This reaction counts as unchecked, as the check had too few cases like it. On 36 measured main-group bond enthalpies (nearly all to H, halogens or alkyls, and none of them to Ga or In), ωB97M-V is off by a mean of 10 kJ/mol (3.1%), and passes the marks that were set beforehand.", "check_of_the_search": "Of 139 random reactions that were searched again, with 2.5 times the effort and other random starts, 0 of 263 species and 2 of 32 saddles came out over 4 kJ/mol lower. The largest fall in a barrier was 41 kJ/mol (13%). The reaction enthalpies moved by a mean of 0.1 kJ/mol (0.04%). That leaves out 1 whose repeat hadn't ended.", "products_less_reactants": {"enthalpy_at_298_K_kJ_per_mol": {"ωB97M-V": 361.5, "PBE0-D3(BJ)": 339.0, "r²SCAN-D4": 332.6, "ωB97M(2)": 365.3, "CCSD(T)": 361.6}, "agreement": "The 5 values agree on its sign. They span 33 kJ/mol, or 9% of ωB97M-V's.", "its_parts_kJ_per_mol": {"ωB97M-V electronic energy": 373.3, "spin–orbit shift": -0.8, "PBE0-D3(BJ) zero-point energy": -13.3, "heating to 298 K": 2.3}, "PBE0-D3(BJ)_entropy_at_298_K_J_per_mol_K": 188, "ωB97M-V_Gibbs_energy_at_1_bar_kJ_per_mol": {"298 K": 306, "500 K": 266, "700 K": 228}, "D3(BJ)_dispersion's_part_of_PBE0's_value_kJ_per_mol": 17.7}, "the_broken_bond_in_PBE0-D3(BJ)": {"ligand": "OtBu", "distances_Å": {"P–O": 1.574}, "bond_order": 0.96, "relaxed_force_constant_N_per_m": 519, "ligand's_intrinsic_charge_e": -0.32, "ligand's_Bader_charge_e": -0.73, "electronic_energy_to_part_the_unrelaxed_fragments_kJ_per_mol": 369, "their_relaxation_afterwards_kJ_per_mol": {"the rest": -6, "the ligand": -12}}, "ceilings_on_the_rate": {"method": "A rough ceiling, as no path was searched: the equilibrium constant, times the rate at which the two products would rejoin if every collision of hard spheres 5 Å across did so, and at most kT/h. A barrier to rejoining, a change of spin or the need to line up makes the real rate lower, perhaps by powers of ten. It's the forward rate alone, in the high-pressure limit, so a small molecule at a reactor's pressure can be far slower, and a surface far faster. The rates aren't checked against measurements, and an error of 10 kJ/mol changes one 8-fold at 300 °C. The methods share their entropies, whose error can be tenfold too, and isn't in the spread.", "200 °C": {"log10_of_the_rate_per_s": {"ωB97M-V": -20.2, "PBE0-D3(BJ)": -17.7, "r²SCAN-D4": -17.0, "ωB97M(2)": -20.6, "CCSD(T)": -20.2}, "spread_across_methods_in_powers_of_ten": 3.6, "in_ωB97M-V": {"set_by": "the products' parting", "ΔH_kJ_per_mol": 360, "log10_of_the_prefactor_of_exp(−ΔH/RT)_per_s": 19.6}}, "300 °C": {"log10_of_the_rate_per_s": {"ωB97M-V": -13.2, "PBE0-D3(BJ)": -11.2, "r²SCAN-D4": -10.6, "ωB97M(2)": -13.6, "CCSD(T)": -13.3}, "spread_across_methods_in_powers_of_ten": 3.0, "in_ωB97M-V": {"set_by": "the products' parting", "ΔH_kJ_per_mol": 359, "log10_of_the_prefactor_of_exp(−ΔH/RT)_per_s": 19.5}}, "400 °C": {"log10_of_the_rate_per_s": {"ωB97M-V": -8.4, "PBE0-D3(BJ)": -6.6, "r²SCAN-D4": -6.1, "ωB97M(2)": -8.7, "CCSD(T)": -8.4}, "spread_across_methods_in_powers_of_ten": 2.5, "in_ωB97M-V": {"set_by": "the products' parting", "ΔH_kJ_per_mol": 358, "log10_of_the_prefactor_of_exp(−ΔH/RT)_per_s": 19.4}}}, "species": [{"species": "PCl2(OtBu)", "name": "(tert-butoxy)dichlorophosphine", "formula": "C4H9Cl2OP", "spin": "singlet", "starts_relaxed": {"by the learned potential": 32, "by DFT, until clearly higher": 2}, "in_PBE0-D3(BJ)": {"bonds_to_the_centre": [{"ligand": "Cl", "count": 2, "distances_Å": {"P–Cl": 2.091}, "bond_order": 0.85, "relaxed_force_constant_N_per_m": 200, "ligand's_intrinsic_charge_e": -0.31}, {"ligand": "OtBu", "count": 1, "distances_Å": {"P–O": 1.574}, "bond_order": 0.96, "relaxed_force_constant_N_per_m": 519, "ligand's_intrinsic_charge_e": -0.32}], "angles_degrees": {"Cl–P–Cl": [98], "Cl–P–O": [105]}, "centre's_charge_e": {"intrinsic": 0.93, "Bader": 1.87}, "dipole_moment_D": 3.06, "highest_filled_level_eV": -7.63, "orbital_gap_eV": 6.93, "zero_point_energy_kJ_per_mol": 342.1, "entropy_at_298_K_J_per_mol_K": 422, "strongest_harmonic_infrared_bands_[cm⁻¹,km/mol]": [[458, 56], [468, 95], [481, 58], [1039, 384], [1059, 119]], "atoms_Å": "P 0.000 0.000 0.000; Cl -1.132 0.884 1.520; Cl -0.900 -1.885 0.017; C -1.960 2.579 -1.525; C -1.773 1.131 -1.933; C -1.522 1.007 -3.423; C -2.945 0.271 -1.506; O -0.514 0.677 -1.325; H -1.083 3.167 -1.797; H -2.827 2.994 -2.042; H -2.122 2.666 -0.452; H -1.342 -0.033 -3.695; H -2.392 1.365 -3.975; H -0.656 1.601 -3.716; H -2.810 -0.764 -1.814; H -3.095 0.301 -0.428; H -3.845 0.658 -1.985"}}, {"species": "PCl2", "name": "phosphorus dichloride", "formula": "Cl2P", "spin": "doublet", "⟨S²⟩_in_ωB97M-V": 0.753, "starts_relaxed": {"by the learned potential": 8, "by DFT, until clearly higher": 3}, "in_PBE0-D3(BJ)": {"bonds_to_the_centre": [{"ligand": "Cl", "count": 2, "distances_Å": {"P–Cl": 2.034}, "bond_order": 1.05, "relaxed_force_constant_N_per_m": 269, "ligand's_intrinsic_charge_e": -0.21}], "angles_degrees": {"Cl–P–Cl": [102]}, "centre's_charge_e": {"intrinsic": 0.42, "Bader": 1.13}, "centre's_intrinsic_spin_population": 0.84, "dipole_moment_D": 0.57, "highest_filled_level_eV": -6.64, "orbital_gap_eV": 3.46, "zero_point_energy_kJ_per_mol": 7.6, "entropy_at_298_K_J_per_mol_K": 287, "strongest_harmonic_infrared_bands_[cm⁻¹,km/mol]": [[207, 1], [524, 145], [534, 38]], "atoms_Å": "P 0.000 0.000 0.000; Cl -0.631 -0.293 1.912; Cl 1.690 -1.129 -0.078"}}, {"species": "OtBu", "name": "tert-butoxyl radical", "formula": "C4H9O", "smiles": "CC(C)(C)[O]", "spin": "doublet", "⟨S²⟩_in_ωB97M-V": 0.754}], "run_times": ["search over shapes, conformers and spins, with the learned potential OrbMol-v2, 3 runs (3 to 17 atoms): 11 to 60 s each on 4 vCPUs (AMD EPYC, Intel Xeon).", "PBE0-D3(BJ) relaxations and vibrations, in the DFT code (17 atoms): 202 s on 8 vCPUs (AMD EPYC).", "single points in four functionals, with PBE0's charges and bond orders, in the DFT code (17 atoms): 102 s on 8 vCPUs (AMD EPYC).", "PBE0-D3(BJ) relaxations and vibrations, in the DFT code, 2 runs (3 to 14 atoms): 29 to 50 s each on 4 vCPUs (AMD EPYC).", "single points in four functionals, with PBE0's charges and bond orders, in the DFT code, 2 runs (3 to 14 atoms): 11 to 85 s each on 4 vCPUs (AMD EPYC).", "CCSD(T) in a triple-zeta basis, and MP2 in a quadruple-zeta one, in the DFT code, 2 runs (14 to 17 atoms): 158 to 297 s each on 16 vCPUs (AMD EPYC).", "CCSD(T) in a triple-zeta basis, and MP2 in a quadruple-zeta one, in the DFT code (3 atoms): 9 s on 4 vCPUs (AMD EPYC).", "PBE0-D3(BJ) single points of the two unrelaxed fragments, in the DFT code (14 atoms): 15 s on 4 vCPUs (AMD EPYC)."]}